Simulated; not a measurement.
{"formula": "Pt3B2", "space_group": "R-3c", "property": "surface energy and work function", "of": {"face": "(0 1 -1 2)", "termination": "Pt, with B at 0.50 Å beneath it as cut"}, "method": {"name": "r²SCAN on a slab", "program": "dft", "known_error": "In our r²SCAN tests, work functions were 0.2 eV too low on average and up to 0.7 (37 faces of 16 crystals), and five elements' mean surface energies within 21% of measurement; compounds' are untested."}, "notes": ["The surface stress is rough: in our test on one face of a metal, it went from 0.8 to 1.9 N/m with the mesh and the thickness.", "The cut breaks 19.1 Pt–Pt (2.79 to 2.85 Å) and 12.8 Pt–B (2.16 Å) bonds per nm², for the two new faces together.", "The slab is bare and stoichiometric. A learned potential (PET-OMat) chose its cut and starting positions, from which r²SCAN relaxed it. A reconstruction may have been missed, and no other thickness was tried.", "The values leave out spin–orbit coupling."], "structure": {"cell": {"a": 5.91, "c": 12.185}, "sites": [["Pt", "18e", 0.3245, 0, 0.25], ["B", "12c", 0, 0, 0.1509]], "relaxed_in": "r²SCAN", "starting_structure": "a calculated one from the Alexandria database", "slab": {"atoms": 30, "thickness_A": 11.8, "surface_cell": {"a": 5.3, "b": 5.91, "gamma": 90.0}}}, "values": {"surface_energy_J_per_m2": 1.41, "work_function_eV": 5.28, "tensile_surface_stress_averaged_over_directions_N_per_m": 3.3, "outer_atoms_move_out_from_slab_middle_A": {"Pt": -0.13}}, "ground_state": {"method": "r²SCAN", "program": "dft", "energy_above_hull_meV_per_atom": 10, "magnetic_order": "none"}, "run_times": {"this_property": ["The learned potential PET-OMat, first guess at the structure, which DFT may not use (10 atoms): 13 s on 4 vCPUs (Intel Xeon).", "The learned potential PET-OMat, screening and relaxations of candidate slabs, 3 runs (at most 112 atoms): from 53 s (1 face) to 3.0 min (13 faces) on 16 vCPUs, summing to 4.8 min.", "r²SCAN relaxation in a fixed cell (30 atoms, 49 k-points, cell with vacuum, 5 steps): 22 s on 16 vCPUs (AMD EPYC).", "r²SCAN single point, 2 runs: 28 s (10 atoms, 1,870 k-points) and 30 s (30 atoms, 110 k-points, cell with vacuum) on 16 vCPUs (AMD EPYC).", "r²SCAN single point (10 atoms, 1,600 k-points): 41 s on 4 vCPUs (Intel Xeon 6975P-C).", "r²SCAN relaxation in a fixed cell, 2 runs (30 atoms, 49 k-points, cell with vacuum): 22 s (5 steps) and 74 s (7 steps) on 16 vCPUs (Intel Xeon).", "r²SCAN single point, 3 runs: from 23 s (10 atoms, 1,694 k-points) to 34 s (30 atoms, 121 k-points, cell with vacuum) on 16 vCPUs, summing to 86 s.", "Together these used 2.5 vCPU-hours.", "These runs were for 3 cuts of its faces together."]}}